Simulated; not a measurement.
{"formula": "Cu6Zn3Si", "space_group": "P2_1/m", "property": "Bader charges", "method": {"name": "r²SCAN, with Bader's analysis of the density", "program": "our DFT code", "known_error": "In our tests on over 100 crystals, our DFT code's and VASP's mean charges of an element differed by 0.01 e in the median, and by about 0.3 e at most, in perchlorates, where our DFT code's match a calculation with all the electrons."}, "notes": ["Sites are numbered by element in the order of the structure's list, and are given only where an element's atoms differ by 0.05 e or more.", "A Bader charge is not an oxidation state: in a salt it's usually smaller, and in an alloy it also counts how the atoms share the space.", "Our own script averages the atoms' charges, and gives any maximum of the density on a bond between two like atoms of a non-metal or metalloid to those atoms.", "Electrons between the atoms, as in an electride, count as an atom's unless the density has a maximum there."], "values": {"mean_charges_e": {"Cu": -0.1, "Zn": 0.2, "Si": 0.0}, "charges_of_unlike_sites_e": {"Cu1": -0.06, "Cu2": -0.11, "Cu3": -0.1, "Cu4": -0.14, "Cu5": -0.09, "Cu6": -0.11}, "mean_basin_volumes_Å3": {"Cu": 12.1, "Zn": 12.0, "Si": 13.5}}, "structure": {"cell": {"a": 6.828, "b": 4.242, "c": 9.034, "beta": 111.36}, "sites": [["Cu", "2e", 0.0044, 0.25, 0.1659], ["Cu", "2e", 0.22, 0.25, 0.4695], ["Cu", "2e", 0.4129, 0.25, 0.28], ["Cu", "2e", 0.6038, 0.25, 0.0731], ["Cu", "2e", 0.7967, 0.25, 0.865], ["Cu", "2e", 0.9987, 0.25, 0.6689], ["Zn", "2e", 0.2007, 0.25, 0.9747], ["Zn", "2e", 0.4029, 0.25, 0.776], ["Zn", "2e", 0.8215, 0.25, 0.3706], ["Si", "2e", 0.6177, 0.25, 0.579]], "relaxed_in": "r²SCAN", "starting_structure": "a calculated one from the Alexandria database"}, "ground_state": {"method": "r²SCAN", "program": "our DFT code", "energy_above_hull_meV_per_atom": 49, "magnetic_order": "none"}, "run_times": {"this_property": ["Our DFT code, r²SCAN single point with Bader charges (20 atoms, 360 k-points): 42 s on 16 vCPUs (Intel Xeon)."]}}